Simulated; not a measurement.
{"formula": "KPuO3Cl", "space_group": "P2_1/m", "property": "effective masses", "method": {"name": "r²SCAN without spin–orbit coupling or phonons, as the bare bands' conductivity masses, averaged over each edge's carriers at 300 K", "program": "The DFT code and BoltzTraP2 26.3.1"}, "notes": ["A carrier's mass is the harmonic mean over directions.", "The distance to the next band is the least at one k-point, among the states within 0.1 eV of the edge.", "The moments are held in their order, which a real crystal may have lost at 300 K. Another order, even of nearly the same energy, can halve or double a heavy mass.", "Values are capped at 50 mₑ. A heavier mass is only rough, and the interpolation's noise can make it far too light.", "In reality an actinide's 5f bands are much changed by spin–orbit coupling and by correlation, which are left out, so the figures for any edge that is made of them are only a rough guide.", "The remaining notes are on the crystal's structure and ground state.", "A partly filled 5f shell has several states in r²SCAN, and a calculation can end in one that is up to 0.1 eV per atom above the lowest, with another gap and another ranking of the magnetic orders.", "r²SCAN puts the filled 5f levels of plutonium too high and the empty ones too low, so the real gap may be much wider than r²SCAN's, as it was by 1.5 to 2 eV in our tests of three dioxides.", "With spin–orbit coupling a gap in r²SCAN is usually too narrow, so it needn't be nearer the real one than the gap without.", "r²SCAN can choose the wrong magnetic order, or give one to a crystal that really has none."], "caution": "Some of these results are doubtful; see the notes after them.", "structure": {"cell": {"a": 6.722, "b": 4.132, "c": 9.29, "beta": 111.09}, "sites": [["K", "2e", 0.1441, 0.25, 0.2909], ["Pu", "2e", 0.4147, 0.25, 0.8274], ["O", "2e", 0.1477, 0.25, 0.8227], ["O", "2e", 0.5415, 0.25, 0.0865], ["O", "2e", 0.6767, 0.25, 0.8221], ["Cl", "2e", 0.7137, 0.25, 0.4265]], "relaxed_in": "r²SCAN", "starting_structure": "a guess, made by putting other elements into a known structure and scaling its cell"}, "values": {"electron_mass_mₑ": 30, "electron_masses_by_direction_mₑ": {"along b": 10, "at 8° from the normal to the ab plane": "over 50", "at 8° from a": "over 50"}, "electron_density_of_states_mass_mₑ": 19, "effective_density_of_conduction_states_at_300_K_per_cm3": 2.1e+21, "distance_to_the_next_conduction_band_of_its_spin_eV": 0.04, "hole_mass_mₑ": 17, "hole_masses_by_direction_mₑ": {"along b": 5.8, "at 13° from [101]": "over 50", "at 6° from [10−1]": "over 50"}, "hole_density_of_states_mass_mₑ": 15, "effective_density_of_valence_states_at_300_K_per_cm3": 1.5e+21, "distance_to_the_next_valence_band_of_its_spin_eV": 0.0}, "ground_state": {"method": "r²SCAN", "program": "dft", "energy_above_hull_meV_per_atom": 10, "magnetic_order": "antiferromagnetic"}, "notes_on_the_results": {"notes": ["Electrons: 10.1 mₑ along b, 870 at 8° from the normal to the ab plane and 5000 at 8° from a, with a harmonic mean of 30.0. Their density-of-states mass, with all bands and valleys, is 19.0 mₑ. At the edge's own wavevector, the next band of its spin lies 0.06 eV higher. Among the states within 0.1 eV of the edge, that vertical distance falls to about 0.04 eV.", "Holes: 5.76 mₑ along b, 1300 at 13° from [101] and 1600 at 6° from [10−1], with a harmonic mean of 17.1. Their density-of-states mass, with all bands and valleys, is 15.3 mₑ. At the edge's own wavevector, the next band of its spin lies 0.16 eV lower. Among the states within 0.1 eV of the edge, that vertical distance falls to zero.", "HSE06 puts a band edge in another valley, so the masses may differ from these.", "The gap of these bands, 1.39 eV, is well under HSE06's, 2.85, so their edges may be other states than the real ones, or have other shapes.", "The magnetic cell is twice as large as the crystal's primitive cell. That folds the bands, so the next band can be the same one, brought from another wavevector.", "The remaining notes are on the crystal's structure and ground state.", "The crystal's relaxation moved far from the starting structure.", "The crystal's structure is within 0.1 Å of space group Cmcm.", "The ground state's moments on plutonium are the spins alone, without the orbital moments that spin–orbit coupling brings. The real moments on plutonium, and their order, may be quite different, or they may vanish.", "In its magnetic order, a distortion shifts atoms by up to 0.01 Å, which is averaged out in the structure that is given."], "on_the_method": {"known_error": "We have no test on magnets or on bands as narrow as its electrons' and holes', whose masses depend strongly on the functional, and whose real carriers often hop as small polarons."}}, "run_times": {"this_property": ["r²SCAN single point with band energies, 4 runs (24 atoms, 96 k-points, spin-polarised): from 2.2 min (bands at 62 k-points) to 4.2 min (bands at 320 k-points) on 16 vCPUs (Intel Xeon), summing to 13 min.", "BoltzTraP2, band interpolation and Boltzmann transport (24 atoms, 24 bands, 243 irreducible k-points): 8 s on 4 vCPUs (AMD EPYC).", "Together these used 3.6 vCPU-hours."]}}